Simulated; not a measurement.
{"material": "amorphous B₀.₆Sc₀.₄O₁.₅ on 4H-SiC", "family": "amorphous insulators on GaN and silicon carbide", "design": {"channel": "4H-SiC", "host": "B", "guest": "Sc", "share": 0.4, "nitrogen": 0}, "what": "one cell of amorphous B₀.₆Sc₀.₄O₁.₅", "formula": "Sc19B29O72", "method": "Quenched from the melt with the learned potential PET-MAD, which also gave the vibrations, and relaxed with its cell in r²SCAN (our DFT code). The gap with vibrations is from one snapshot, so its difference from the gap at rest is noisy. A gap is at Γ. It passes over one filled level for every 20 anions, and up to as many empty ones that are spread over fewer than ten atoms. The optical permittivity is from r²SCAN in VASP.", "check_against_measurements": {"summary": "Barriers for holes were compared with 18 photoemission values from three groups, mostly of simple oxides on GaN. A change of insulator within one group's values was 0.63 eV off, against 1.03 eV for predicting no change, but among the metal oxides alone it was hardly better than predicting no change. Barriers for electrons failed the same check (1.6 eV off, no better than no change), and oxynitrides, the interface's own dipole and the other properties are unchecked.", "properties": {"barrier for holes": {"bar": "missed, with an error in a change of 0.63 eV, where 0.5 was allowed and predicting no change gives 1.03", "least_change_taken_as_resolved": "0.65 eV"}}, "failed": {"barrier for electrons": "an error in a change of 1.63 eV, against a bar of 0.50 and 1.60 for predicting no change"}}, "known_limit": "Against 12 measured cases on GaN and SiC, ten of this method's conduction edges were within about 0.8 eV, as often high as low. MgO's was about 3 eV too low, and that of an oxide of Al and Ti 1.5 eV too high. So a change in the barrier for electrons between insulators was no better than predicting none.", "caveats": ["By our own rule, a cell is partly crystallised if its cations' strongest Bragg peak is over half a perfect crystal's. Glassy ones have 0.15 to 0.4 of it, and some lie between.", "The hybrid's gaps of these glasses can miss those of real films by about 2 eV either way. Silica's is 9.9 eV against a measured 8.9 (Afanas'ev and Stesmans, 2000), and MgO's barriers on GaN are 2.3 eV for holes and 0.1 for electrons, against a measured 1.2 and 2.8 (Supardan and colleagues, 2019)."], "quench_ps": 14.7, "partly_crystallised": false, "density_g_cm3": 2.534, "optical_permittivity_zz": 2.872, "gap_ev": {"r2scan": 4.651, "hse06": 5.933, "dielectric_dependent_pbe0": 7.708, "dielectric_dependent_pbe0_with_vibrations": 7.899}, "cations": {"B": {"anions_around": 3.069, "median_bond_angstrom": 1.374}, "Sc": {"anions_around": 5.842, "median_bond_angstrom": 2.12}}, "largest_force_left_ev_angstrom": 0.047, "structure_from_learned_potential": {"lattice_angstrom": [[11.514, 0.0, 0.0], [0.0, 11.514, 0.0], [0.0, 0.0, 11.514]], "sites_fractional": [["O", 0.832, 0.4053, 0.6605], ["B", 0.4787, 0.0865, 0.0273], ["Sc", 0.1329, 0.2557, 0.0163], ["B", 0.5155, 0.7296, 0.6204], ["Sc", 0.2963, 0.0959, 0.8437], ["O", 0.2406, 0.9236, 0.82], ["O", 0.2887, 0.6602, 0.0732], ["O", 0.273, 0.4016, 0.608], ["O", 0.2288, 0.6217, 0.5777], ["B", 0.5196, 0.0659, 0.4632], ["O", 0.7369, 0.4026, 0.4188], ["B", 0.1285, 0.4679, 0.2021], ["O", 0.4335, 0.8042, 0.3327], ["O", 0.0309, 0.2337, 0.1553], ["Sc", 0.126, 0.2261, 0.3021], ["B", 0.5899, 0.5128, 0.0944], ["O", 0.8725, 0.0304, 0.9755], ["B", 0.26, 0.821, 0.8765], ["O", 0.8084, 0.5252, 0.2701], ["Sc", 0.1589, 0.5784, 0.9793], ["O", 0.9123, 0.7543, 0.8042], ["O", 0.1694, 0.742, 0.8728], ["O", 0.6548, 0.2657, 0.5353], ["O", 0.0147, 0.1084, 0.5996], ["O", 0.8398, 0.767, 0.2121], ["O", 0.1472, 0.2299, 0.4855], ["Sc", 0.8832, 0.1773, 0.0857], ["O", 0.6365, 0.5762, 0.3776], ["Sc", 0.8112, 0.2259, 0.4418], ["O", 0.4365, 0.7862, 0.1217], ["O", 0.6122, 0.282, 0.8046], ["O", 0.9672, 0.545, 0.0129], ["B", 0.0294, 0.2061, 0.5012], ["O", 0.0508, 0.5408, 0.8331], ["O", 0.771, 0.0558, 0.3908], ["O", 0.6139, 0.7116, 0.6794], ["O", 0.7694, 0.2957, 0.0349], ["O", 0.1176, 0.9313, 0.603], ["B", 0.3164, 0.6979, 0.5786], ["Sc", 0.3045, 0.2397, 0.5736], ["O", 0.8497, 0.487, 0.8519], ["O", 0.5242, 0.2704, 0.3008], ["Sc", 0.3938, 0.655, 0.2384], ["B", 0.6691, 0.6447, 0.7599], ["B", 0.2927, 0.0903, 0.1253], ["Sc", 0.5289, 0.9088, 0.2112], ["B", 0.961, 0.0685, 0.9049], ["B", 0.8968, 0.053, 0.6054], ["Sc", 0.7993, 0.9014, 0.0854], ["O", 0.2337, 0.1078, 0.0209], ["O", 0.6723, 0.8343, 0.311], ["O", 0.9451, 0.2962, 0.5356], ["O", 0.8817, 0.9421, 0.5772], ["B", 0.6462, 0.3746, 0.4948], ["O", 0.564, 0.4008, 0.0536], ["O", 0.4117, 0.683, 0.6525], ["B", 0.3625, 0.7488, 0.0398], ["B", 0.4261, 0.8001, 0.4472], ["O", 0.8079, 0.1279, 0.6254], ["O", 0.4447, 0.2123, 0.708], ["O", 0.349, 0.3226, 0.4063], ["O", 0.5706, 0.1455, 0.0669], ["B", 0.9397, 0.391, 0.6106], ["B", 0.3154, 0.3796, 0.8601], ["O", 0.4471, 0.0783, 0.915], ["B", 0.5393, 0.5312, 0.4309], ["B", 0.9546, 0.5223, 0.8977], ["O", 0.5545, 0.4445, 0.5138], ["O", 0.52, 0.5667, 0.1679], ["O", 0.7755, 0.2069, 0.2568], ["O", 0.6397, 0.9193, 0.0882], ["Sc", 0.2718, 0.4788, 0.4405], ["O", 0.0335, 0.4565, 0.6195], ["Sc", 0.1708, 0.5095, 0.6997], ["O", 0.9985, 0.1816, 0.932], ["B", 0.7837, 0.7914, 0.3126], ["B", 0.1226, 0.0465, 0.6266], ["O", 0.1518, 0.4046, 0.3005], ["Sc", 0.6913, 0.9166, 0.4647], ["Sc", 0.694, 0.4024, 0.9285], ["O", 0.0121, 0.7313, 0.6352], ["O", 0.8488, 0.7553, 0.9967], ["B", 0.4408, 0.253, 0.3777], ["O", 0.8479, 0.6086, 0.6703], ["B", 0.8064, 0.5051, 0.7287], ["B", 0.7318, 0.5073, 0.3519], ["O", 0.0754, 0.5791, 0.2132], ["B", 0.7977, 0.0894, 0.2804], ["O", 0.4308, 0.5642, 0.4051], ["B", 0.8227, 0.7374, 0.8858], ["O", 0.3612, 0.802, 0.9335], ["O", 0.3208, 0.7886, 0.5015], ["O", 0.5772, 0.0366, 0.5652], ["O", 0.2624, 0.486, 0.8637], ["B", 0.9221, 0.6919, 0.6999], ["O", 0.0685, 0.7337, 0.3596], ["O", 0.853, 0.0287, 0.1983], ["Sc", 0.6379, 0.1644, 0.6708], ["O", 0.4399, 0.1577, 0.4608], ["O", 0.7155, 0.7049, 0.8506], ["O", 0.5457, 0.0036, 0.3696], ["O", 0.2384, 0.6178, 0.3257], ["Sc", 0.6259, 0.2702, 0.1577], ["O", 0.2492, 0.1302, 0.2259], ["O", 0.5269, 0.7959, 0.5193], ["B", 0.4934, 0.289, 0.7864], ["O", 0.8323, 0.7963, 0.4218], ["O", 0.4043, 0.0393, 0.1184], ["B", 0.1247, 0.6493, 0.3034], ["O", 0.2525, 0.279, 0.8749], ["O", 0.696, 0.5508, 0.0485], ["O", 0.1586, 0.4298, 0.092], ["Sc", 0.0751, 0.8577, 0.764], ["O", 0.0093, 0.0022, 0.8217], ["Sc", 0.9969, 0.8233, 0.4879], ["Sc", 0.8451, 0.6131, 0.1245], ["O", 0.9797, 0.1646, 0.3948], ["O", 0.6796, 0.5249, 0.7519], ["O", 0.2149, 0.1075, 0.6696], ["O", 0.4333, 0.3759, 0.8403]]}, "structure_after_r2scan": {"lattice_angstrom": [[11.253, -0.075, 0.042], [-0.075, 11.765, -0.008], [0.042, -0.008, 11.483]], "sites_fractional": [["O", 0.8289, 0.4056, 0.6596], ["B", 0.4809, 0.0807, 0.0212], ["Sc", 0.1354, 0.2609, 0.0134], ["B", 0.5165, 0.7301, 0.6164], ["Sc", 0.2977, 0.0971, 0.8419], ["O", 0.2384, 0.9266, 0.8268], ["O", 0.2916, 0.6614, 0.0763], ["O", 0.2793, 0.4013, 0.6076], ["O", 0.2268, 0.6165, 0.5798], ["B", 0.5149, 0.0667, 0.4649], ["O", 0.7381, 0.3987, 0.4137], ["B", 0.1259, 0.4696, 0.2007], ["O", 0.4231, 0.8056, 0.3343], ["O", 0.0366, 0.2337, 0.1544], ["Sc", 0.1331, 0.2303, 0.3027], ["B", 0.589, 0.5072, 0.0992], ["O", 0.8686, 0.0323, 0.9737], ["B", 0.2579, 0.827, 0.8855], ["O", 0.8122, 0.5257, 0.2687], ["Sc", 0.1615, 0.5813, 0.9788], ["O", 0.9071, 0.7535, 0.8042], ["O", 0.1674, 0.7469, 0.879], ["O", 0.6569, 0.2648, 0.5361], ["O", 0.0145, 0.1049, 0.5938], ["O", 0.8378, 0.7692, 0.2124], ["O", 0.1483, 0.2331, 0.4873], ["Sc", 0.8852, 0.1755, 0.0856], ["O", 0.6438, 0.5751, 0.3869], ["Sc", 0.8091, 0.2248, 0.4348], ["O", 0.4527, 0.7759, 0.1232], ["O", 0.6183, 0.282, 0.8054], ["O", 0.9663, 0.5577, 0.0096], ["B", 0.0281, 0.2063, 0.5009], ["O", 0.0527, 0.5465, 0.8299], ["O", 0.7692, 0.0561, 0.3895], ["O", 0.6202, 0.7049, 0.6653], ["O", 0.774, 0.2966, 0.0343], ["O", 0.118, 0.9324, 0.6035], ["B", 0.3126, 0.6959, 0.5814], ["Sc", 0.3062, 0.2415, 0.5753], ["O", 0.8493, 0.4867, 0.8511], ["O", 0.5282, 0.2667, 0.3016], ["Sc", 0.3974, 0.6534, 0.2431], ["B", 0.666, 0.6402, 0.7529], ["B", 0.2965, 0.0933, 0.1246], ["Sc", 0.5246, 0.9108, 0.2143], ["B", 0.96, 0.0688, 0.902], ["B", 0.895, 0.0497, 0.6049], ["Sc", 0.8, 0.9042, 0.0864], ["O", 0.2396, 0.118, 0.0203], ["O", 0.6684, 0.8379, 0.3118], ["O", 0.9408, 0.2902, 0.5399], ["O", 0.8769, 0.9414, 0.5747], ["B", 0.6476, 0.371, 0.4941], ["O", 0.5635, 0.3978, 0.057], ["O", 0.4112, 0.6844, 0.6537], ["B", 0.3683, 0.749, 0.0449], ["B", 0.4182, 0.8024, 0.4493], ["O", 0.8061, 0.1218, 0.6308], ["O", 0.4459, 0.215, 0.7099], ["O", 0.3476, 0.3212, 0.4021], ["O", 0.5671, 0.151, 0.0578], ["B", 0.9381, 0.3875, 0.6092], ["B", 0.3188, 0.3813, 0.8581], ["O", 0.4505, 0.0668, 0.9084], ["B", 0.5428, 0.5297, 0.4377], ["B", 0.9542, 0.5289, 0.8955], ["O", 0.5546, 0.4392, 0.5144], ["O", 0.5197, 0.5551, 0.1784], ["O", 0.777, 0.1991, 0.2506], ["O", 0.6395, 0.9361, 0.0935], ["Sc", 0.2719, 0.4758, 0.4413], ["O", 0.0358, 0.451, 0.6146], ["Sc", 0.173, 0.5037, 0.7002], ["O", 0.0029, 0.1782, 0.9298], ["B", 0.7809, 0.794, 0.3134], ["B", 0.1229, 0.0458, 0.6242], ["O", 0.1499, 0.4066, 0.2982], ["Sc", 0.6894, 0.9181, 0.467], ["Sc", 0.6951, 0.4012, 0.9295], ["O", 0.0119, 0.736, 0.6351], ["O", 0.8359, 0.7587, 0.9955], ["B", 0.4404, 0.2513, 0.3771], ["O", 0.8522, 0.605, 0.6703], ["B", 0.8051, 0.5041, 0.7268], ["B", 0.736, 0.5054, 0.3531], ["O", 0.0737, 0.5787, 0.2142], ["B", 0.8008, 0.0849, 0.2786], ["O", 0.4334, 0.5667, 0.4137], ["B", 0.8131, 0.7372, 0.8842], ["O", 0.3597, 0.8126, 0.9458], ["O", 0.312, 0.7867, 0.5067], ["O", 0.5734, 0.0392, 0.5665], ["O", 0.2649, 0.485, 0.8648], ["B", 0.9218, 0.6918, 0.7004], ["O", 0.0682, 0.7326, 0.3587], ["O", 0.8629, 0.0257, 0.2002], ["Sc", 0.6387, 0.1634, 0.6734], ["O", 0.4374, 0.1592, 0.4611], ["O", 0.706, 0.7003, 0.8469], ["O", 0.5374, 0.0032, 0.3718], ["O", 0.2382, 0.6147, 0.3296], ["Sc", 0.6263, 0.2672, 0.1548], ["O", 0.2554, 0.1317, 0.2271], ["O", 0.523, 0.8008, 0.5188], ["B", 0.4979, 0.2917, 0.7859], ["O", 0.8293, 0.7976, 0.4228], ["O", 0.4049, 0.0341, 0.1144], ["B", 0.1237, 0.6473, 0.3047], ["O", 0.2537, 0.2821, 0.8686], ["O", 0.6945, 0.549, 0.0498], ["O", 0.1547, 0.4337, 0.0892], ["Sc", 0.0737, 0.8598, 0.7655], ["O", 0.0049, 0.0031, 0.8167], ["Sc", 0.9978, 0.8235, 0.487], ["Sc", 0.8429, 0.6186, 0.1254], ["O", 0.9801, 0.1691, 0.3915], ["O", 0.6759, 0.5234, 0.7484], ["O", 0.2165, 0.1068, 0.668], ["O", 0.4394, 0.3788, 0.8385]]}, "run_times": ["r²SCAN and HSE06 on the channel's crystal in our DFT code (8 atoms): 8 s on 16 vCPUs (Intel Xeon).", "melt, quench and vibrations of the glass with PET-MAD, 6 runs (120 atoms): 2,357 to 3,299 s each on 4 vCPUs (AMD EPYC).", "r²SCAN relaxation of the glass in our DFT code, 6 runs (120 atoms): 150 to 556 s each on 16 vCPUs (AMD EPYC).", "levels of the glass in our DFT code, once with HSE06 and twice with dielectric-dependent PBE0, 6 runs (120 atoms): 279 to 596 s each on 16 vCPUs (AMD EPYC, Intel Xeon).", "melt and quench of the insulator on the channel with PET-MAD, 10 runs (290 atoms): 1,171 to 2,320 s each on 16 vCPUs (AMD EPYC, Intel Xeon).", "r²SCAN relaxation of the stack in our DFT code, 10 runs (386 atoms): 237 to 563 s each on 16 vCPUs (AMD EPYC, Intel Xeon)."]}